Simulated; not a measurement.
{"formula": "CsBaCrH6", "space_group": "P3m1", "property": "refractive index and optical absorption", "method": {"name": "r²SCAN by independent particles, moved to HSE06's gap, without excitons, local fields, phonons or spin–orbit coupling", "program": "dft", "known_error": "We have no test on magnets, and in our tests on 54 other crystals with direct gaps over 1.2 eV, it missed the refractive index measured below the gap by 3% on average."}, "notes": ["In a magnet one shift for all transitions is crude, and those within an ion's own shell, which colour many such crystals, are missing.", "HSE06 can open a false gap in a magnetic chalcogenide, pnictide or intermetallic compound of V, Cr, Fe, Co or Ni that is really a metal, or make a real gap far too wide: in one of our tests three times the measured one.", "The onsets share the error of HSE06's gap. In our tests on 44 magnetic insulators of 3d metals, HSE06 missed the measured gap, mostly an edge of absorption, by 0.7 eV on average, and was usually too wide.", "The remaining notes are on the crystal's structure and ground state.", "r²SCAN can choose the wrong magnetic order, or give one to a crystal that really has none."], "caution": "Some of these results are doubtful; see the notes after them.", "structure": {"cell": {"a": 5.664, "c": 5.21}, "sites": [["Cs", "1a", 0, 0, 0], ["Ba", "1b", "1/3", "2/3", 0.4584], ["Cr", "1c", "2/3", "1/3", 0.6623], ["H", "3d", 0.5145, 0.4855, 0.838], ["H", "3d", 0.8133, 0.1867, 0.4743]], "relaxed_in": "r²SCAN", "starting_structure": "a calculated one from the Alexandria database"}, "values": {"refractive_index_at_long_wavelengths": 1.85, "electronic_permittivity": 3.43, "refractive_index_at_589_nm": 1.9, "refractive_index_at_589_nm_by_polarisation": {"across c": 1.93, "along c": 1.85}, "birefringence_at_long_wavelengths": 0.066, "birefringence_at_589_nm": 0.074, "abbe_number": 24, "onset_of_direct_absorption_at_1_per_μm_eV": 4.36, "onset_above_band_gap_eV": 0.15, "onset_of_direct_absorption_at_10_per_μm_eV": 4.98, "direct_absorption_at_589_nm_per_μm": 0, "efficiency_of_an_ideal_solar_cell_0.5_μm_thick_by_direct_absorption_percent": 0.0}, "ground_state": {"method": "r²SCAN", "program": "dft", "energy_above_hull_meV_per_atom": 33, "magnetic_order": "antiferromagnetic"}, "notes_on_the_results": {"notes": ["Every transition is moved up by 1.23 eV, which makes the least direct gap 4.31 eV, as in HSE06. The band gap in HSE06 is 4.21 eV, and without phonons nothing is absorbed between the two.", "The transition across r²SCAN's least direct gap is weak: its Kane energy 2|p|²/m is 0.08 eV, as a mean over polarisations (0.12 across c and 0.01 along c). The first transition at that point whose mean Kane energy is 1 eV or more lies 2.20 eV higher.", "The polarisations' onsets lie close together: their spread, from where one reaches 1 per μm to where all do, is 0.07 eV.", "Up to 11 eV, the mean ε₂, smoothed by 0.1 eV, has peaks of 4.9 at 6.5 eV and 4.0 at 8.0 eV.", "The order of its spins splits polarisations that the given structure makes alike, so the spread of the onsets is unsure, and the birefringence may owe something to that order.", "The remaining notes are on the crystal's structure and ground state.", "Without a U, the gap in r²SCAN of a compound with moments on an open d shell can be several times too narrow."]}, "run_times": {"this_property": ["HSE06 single point with band energies (18 atoms, 24 k-points, bands at 4 k-points, spin-polarised): 82 s on 16 vCPUs (Intel Xeon).", "r²SCAN single point with independent-particle optics (18 atoms, 192 k-points, 119 bands, k·p interpolation between the k-points, spin-polarised): 1.8 min on 16 vCPUs (Intel Xeon).", "r²SCAN single point with independent-particle optics (18 atoms, 192 k-points, 1 k-point for the optics, 51 empty bands, spin-polarised): 40 s on 16 vCPUs (Intel Xeon).", "Together these used 62 vCPU-minutes."]}}